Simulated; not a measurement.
{"formula": "Ni2FeS4", "space_group": "Fd-3m", "property": "magnetic ordering temperature, exchange couplings and magnons", "method": {"name": "r²SCAN linear response, with a classical Monte Carlo", "program": "The DFT code and UppASD 6.0.2"}, "notes": ["The spins are turned slightly, with all the electrons free to relax, and the energy is mapped on E = −Σ J e·e over pairs of unit vectors, so a positive J favours parallel spins.", "The Curie–Weiss temperature is much rougher than an ordering temperature, and can have the wrong sign where couplings compete.", "A coupling's neighbours are the number of such pairs that an atom of its first site has, on average.", "The remaining notes are on the crystal's structure and ground state.", "Without a U, r²SCAN can turn an insulating sulfide or selenide with moments into a metal, as r²SCAN did GaV₄S₈ in our tests, though most such metals had no gap in HSE06 either.", "r²SCAN can give a metal moments that are too large, or that the real one lacks, and can choose the wrong order."], "structure": {"origin_choice": 2, "cell": {"a": 9.639}, "sites": [["Ni", "16c", 0, 0, 0], ["Fe", "8b", 0.375, 0.375, 0.375], ["S", "32e", 0.2408, 0.2408, 0.2408]], "relaxed_in": "r²SCAN", "starting_structure": "a calculated one from the Alexandria database"}, "values": {"curie_temperature_K": 902, "mean_field_temperature_K": 1030, "curie_weiss_temperature_K": 1030, "model_keeps_the_order": true, "magnon_bandwidth_meV": 247, "spin_wave_stiffness_meV_Å2": 2330, "exchange_stiffness_pJ_per_m": 15, "mean_spins_by_hirshfeld_partitioning_μB": {"Fe": 3.27}, "chief_couplings": [{"pair": "Fe–Fe", "distance_Å": 4.17, "neighbours": 4, "J_meV": 23.1}, {"pair": "Fe–Fe", "distance_Å": 6.82, "neighbours": 12, "J_meV": 6.7}, {"pair": "Fe–Fe", "distance_Å": 7.99, "neighbours": 12, "J_meV": 8.8}, {"pair": "Fe–Fe", "distance_Å": 9.64, "neighbours": 6, "J_meV": -4.2}, {"pair": "Fe–Fe", "distance_Å": 12.52, "neighbours": 4, "J_meV": 1.0}, {"pair": "Fe–Fe", "distance_Å": 12.52, "neighbours": 12, "J_meV": 0.6}]}, "ground_state": {"method": "r²SCAN", "program": "dft", "energy_above_hull_meV_per_atom": 0, "magnetic_order": "ferrimagnetic"}, "notes_on_the_results": {"notes": ["In this calculation it is a metal. The moment on Ni (0.83 μB) counts as induced, and not as a spin. Induced moments are by Hirshfeld's partitioning. The spins of Fe are given the atoms' own moments, by Hirshfeld's partitioning, since the DFT code's figure for the moment that turns with each is much smaller, or of the other sign. The magnons depend on that choice, and are rough.", "All of one atom's couplings add up to: Fe +267 meV. The model fades them out between 12 and 24 Å, and each sum is of the faded ones, though the chief couplings are given whole.", "In the model this order is stable against every small turn, so no spiral, canting or other order lies lower.", "The magnons are from linear spin-wave theory without anisotropy. The stiffness is for the crystal's own net moment, which is 0.54 times the sum of the model's spins. The higher magnons would be broadened by the electrons' spin flips.", "The response is on a k-mesh of 432 points, with a smearing of 0.1 eV.", "A metal's distant couplings converge slowly. In our test on 142 metals of up to 16 atoms, by the force theorem, a k-mesh 1.5 times as fine, with the couplings faded out by 36 Å, changed the mean-field temperature by a median 1%. It changed those stiffnesses and magnon speeds that we would give as values by a median 3%, and one in ten by over 14%, and it reversed the order's stability against small turns in 9 of the metals."]}, "run_times": {"this_property": ["r²SCAN single point (14 atoms, 4×4×4 k-mesh, spin-polarised, light settings): 7 s on 4 vCPUs (AMD EPYC).", "r²SCAN single point with exchange couplings (14 atoms, 432 k-points, spin-polarised): 5.3 min on 8 vCPUs (Intel Xeon).", "UppASD, classical Heisenberg Monte Carlo temperature scan with the model's ground state and spin waves (2 spins and 524 couplings per cell, supercells of some thousands of spins): 4.6 min on 2 vCPUs (AMD EPYC).", "Together these used 52 vCPU-minutes."]}}